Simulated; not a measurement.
{"formula": "C12H8Br2MnN4", "space_group": "Pnnm", "property": "Bader charges", "method": {"name": "r²SCAN+rVV10, with Bader's analysis of the density", "program": "our DFT code", "known_error": "In our tests on over 100 crystals, our DFT code's and VASP's mean charges of an element differed by 0.01 e in the median, and by about 0.3 e at most, in perchlorates, where our DFT code's match a calculation with all the electrons."}, "notes": ["Sites are numbered by element in the order of the structure's list, and are given only where an element's atoms differ by 0.05 e or more.", "A Bader charge is not an oxidation state: in a salt it's usually smaller, and in an alloy it also counts how the atoms share the space.", "Our own script averages the atoms' charges, and gives any maximum of the density on a bond between two like atoms of a non-metal or metalloid to those atoms.", "The remaining notes are on the crystal's structure and ground state.", "Without a U, the gap in r²SCAN+rVV10 of a compound with moments on an open d shell can be several times too narrow.", "r²SCAN+rVV10 can choose the wrong magnetic order, or give one to a crystal that really has none."], "structure": {"cell": {"a": 7.034, "b": 27.016, "c": 3.757}, "sites": [["Mn", "2a", 0, 0, 0], ["C", "4g", -0.0037, 0.2032, 0], ["C", "4g", 0.0423, 0.1147, 0], ["C", "4g", 0.1221, 0.162, 0], ["C", "4g", 0.3201, 0.1669, 0], ["C", "4g", 0.3371, 0.0783, 0], ["C", "4g", 0.4273, 0.1239, 0], ["N", "4g", 0.1151, 0.7653, 0], ["N", "4g", 0.1474, 0.0737, 0], ["H", "4g", 0.1103, 0.8904, 0], ["H", "4g", 0.3848, 0.2031, 0], ["H", "4g", 0.418, 0.0442, 0], ["H", "4g", 0.4191, 0.8746, 0], ["Br", "4g", 0.2604, 0.4669, 0]], "relaxed_in": "r²SCAN+rVV10", "starting_structure": "a measured one from the Crystallography Open Database"}, "values": {"mean_charges_e": {"Mn": 1.39, "C": 0.36, "N": -1.31, "H": 0.11, "Br": -0.7}, "charges_of_unlike_sites_e": {"C1": 0.94, "C2": 0.59, "C3": 0.09, "C4": 0.01, "C5": 0.54, "C6": 0.01, "N1": -1.26, "N2": -1.37, "H1": 0.1, "H2": 0.15, "H3": 0.12, "H4": 0.08}, "mean_basin_volumes_Å3": {"Mn": 11.4, "C": 10.8, "N": 19.1, "H": 5.9, "Br": 35.2}}, "ground_state": {"method": "r²SCAN+rVV10", "program": "our DFT code", "energy_above_hull_meV_per_atom": 280, "magnetic_order": "antiferromagnetic"}, "notes_on_the_results": {"notes": ["The basins leave out 6% of the cell, where the density is under 0.001 electrons per bohr³.", "The remaining notes are on the crystal's structure and ground state.", "Its volume ends 5% smaller than in the measured structure from which it began. The calculation leaves out thermal and zero-point expansion."]}, "run_times": {"this_property": ["Our DFT code, r²SCAN+rVV10 single point with Bader charges (108 atoms, 40 k-points, spin-polarised): 5.1 min on 16 vCPUs (AMD EPYC)."]}}